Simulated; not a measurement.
{"formula": "NbVCrRu", "space_group": "P4mm", "property": "Mössbauer parameters", "of": {"nucleus": "99Ru"}, "method": {"name": "r²SCAN", "program": "dft", "known_error": "In our tests its isomer shifts missed 11 measured ones by 0.06 mm/s on average, of a range of 1.9."}, "notes": ["The parameters are for atoms at rest. Velocities are for the γ ray of 89.4 keV. The coupling is eQVzz, for the excited level's tabulated quadrupole moment Q of +231 mb (Stone, IAEA, INDC(NDS)-0833, 2021).", "The hyperfine field rests on the calculated magnetic order, leaves out its orbital and dipolar parts, which can be as large, and isn't given as a value. In our tests on two oxides, with parallel spins, it was 0.9 and 2.9 times the measured one.", "The isomer shift is against Ru metal, from the density at the nucleus by a straight line that is fitted to the measured shifts of 11 sites. Four of those are complex ions, which we calculated in salts of our own choice. We haven't compared this nucleus's calculated couplings with measured ones.", "The gradients are those of the magnetic state, whose order, uneven filling of the orbitals or slight distortion can give a site a gradient or an asymmetry that the structure's symmetry forbids.", "The remaining notes are on the crystal's structure and ground state.", "r²SCAN puts the magnetic metals Cr, Fe and Co too low in energy beside many of their compounds, so one that has been made can seem unstable, most of all where that element is among its competing phases."], "caution": "The crystal's structure or ground state is in some doubt; see the notes after the results.", "structure": {"cell": {"a": 3.033, "c": 6.121}, "sites": [["Nb", "1a", 0, 0, 0], ["V", "1a", 0, 0, 0.4812], ["Cr", "1b", 0.5, 0.5, 0.2548], ["Ru", "1b", 0.5, 0.5, 0.7302]], "relaxed_in": "r²SCAN", "starting_structure": "a calculated one from the Alexandria database"}, "values": {"sites": {"Ru": {"isomer_shift_mm_per_s": 0.08, "quadrupole_coupling_mm_per_s": -0.09, "Vzz_1e21_V_per_m2": -1.2, "asymmetry": 0, "Vzz_axis": "along c (towards a neighbouring Cr)", "contact_hyperfine_field_T": null}}}, "ground_state": {"method": "r²SCAN", "program": "dft", "energy_above_hull_meV_per_atom": 78, "magnetic_order": "ferrimagnetic", "kind_of_order_is_decided_in_this_method": false}, "notes_on_the_results": {"notes": ["At Ru the calculation gives a contact hyperfine field of size 2.4 T.", "By Löwdin's projections, Ru's d orbitals hold 7.34 electrons, and dxy + dx²−y² − (dxz + dyz)/2 − dz² is +0.03, with z along the axis of Vzz. These counts move charge from anions to cations, so they compare only between sites with like neighbours, and to about 0.03 electron. A positive imbalance makes Vzz more positive, but uneven p orbitals, which aren't counted, often outweigh it.", "The remaining notes are on the crystal's structure and ground state.", "DFT often gives a metal weak moments that the real one lacks, so this one's may not be real."]}, "run_times": {"this_property": ["r²SCAN single point with electric field gradients, 2 runs (4 atoms, spin-polarised): 69 s (7,056 k-points) and 2.4 min (17,576 k-points) on 16 vCPUs (AMD EPYC).", "r²SCAN single point (4 atoms, 3,872 k-points, spin-polarised): 5.9 min on 4 vCPUs (Intel Xeon).", "Together these used 80 vCPU-minutes."]}}